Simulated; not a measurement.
{"material": "amorphous Ga₂₇Ge₅Se₆₈", "nominal_atomic_percent": {"Ga": 27.0, "Ge": 5.0, "Se": 68.0}, "how_its_cells_were_made": "A learned potential (a NEP) cooled 6 melts of about 100 atoms (starting temperature 1200 K) at 0.7 K/ps, under 0.3 GPa, and another, PET-MAD, annealed them. VASP, in r²SCAN+rVV10 without spin, then relaxed each glass's atoms and volume at 0 K. The melts were cooled under a load, which was chosen to bring six trial glasses near their measured densities. So fast a quench leaves more disorder than a real glass has, and the composition may really crystallise or unmix.", "cell": "Number 6 of 6. One cell's values scatter about the glass's.", "atoms_in_the_cell": {"Ga": 28, "Ge": 5, "Se": 70}, "structure": {"method": "A learned potential's quench, last relaxed in r²SCAN+rVV10 by our DFT code.", "cubic_cell_side_angstrom": 14.086, "positions_angstrom": {"Ga": [[8.94, 12.11, 12.76], [6.48, 0.3, 0.71], [6.61, 8.21, 7.9], [10.51, 8.68, 11.6], [3.21, 9.74, 10.09], [13.0, 5.03, 4.89], [8.02, 8.84, 13.65], [9.37, 5.32, 12.2], [8.26, 1.79, 12.14], [2.0, 3.96, 13.52], [1.89, 5.67, 2.99], [6.45, 11.3, 1.35], [3.63, 6.99, 0.9], [13.8, 1.46, 12.72], [4.98, 11.12, 5.91], [1.65, 12.5, 11.99], [4.1, 7.13, 11.26], [13.42, 3.47, 7.89], [12.11, 10.58, 4.21], [1.86, 1.12, 9.09], [2.15, 13.15, 5.8], [13.43, 3.27, 2.43], [5.81, 4.27, 12.79], [4.0, 12.89, 9.03], [5.46, 13.94, 3.7], [9.31, 11.21, 9.26], [5.01, 1.82, 6.96], [0.06, 10.6, 13.48]], "Ge": [[11.21, 12.59, 6.48], [7.05, 4.74, 6.43], [4.09, 2.97, 2.31], [10.37, 8.88, 6.43], [0.96, 9.11, 2.29]], "Se": [[13.04, 6.88, 6.64], [4.66, 12.97, 1.59], [3.0, 11.23, 4.71], [0.07, 11.14, 3.16], [9.76, 6.56, 1.88], [7.36, 6.09, 4.45], [6.94, 12.21, 4.69], [12.29, 10.41, 6.78], [9.35, 5.08, 3.69], [4.33, 5.54, 2.81], [7.65, 7.54, 1.58], [8.38, 12.84, 0.96], [5.84, 12.04, 7.88], [2.16, 9.68, 7.93], [1.4, 4.22, 11.2], [8.37, 7.48, 11.64], [2.14, 8.34, 11.67], [5.35, 6.61, 13.3], [3.85, 11.83, 11.2], [10.94, 1.67, 0.85], [13.86, 11.24, 11.24], [5.51, 8.76, 10.03], [5.99, 10.03, 13.54], [10.84, 8.55, 4.14], [8.1, 3.77, 13.63], [1.02, 3.78, 4.19], [8.55, 2.91, 6.3], [1.72, 12.87, 8.2], [4.37, 1.18, 9.24], [11.39, 5.71, 13.43], [7.8, 6.16, 8.2], [10.65, 6.71, 7.33], [10.31, 0.0, 11.95], [3.18, 7.73, 7.19], [3.21, 9.27, 1.46], [4.79, 4.19, 6.62], [11.8, 1.59, 2.98], [3.59, 5.07, 10.14], [9.84, 13.29, 8.2], [10.14, 10.11, 13.62], [3.71, 0.85, 5.1], [8.42, 2.59, 9.9], [4.13, 2.88, 13.85], [6.27, 0.61, 12.48], [12.38, 5.42, 2.6], [1.71, 0.79, 11.54], [0.75, 2.23, 0.7], [12.06, 13.97, 13.61], [12.82, 3.27, 11.53], [12.62, 1.93, 9.59], [7.64, 11.78, 10.83], [8.33, 9.94, 7.2], [12.98, 0.02, 6.87], [5.75, 4.04, 10.43], [1.33, 12.36, 0.27], [6.51, 1.89, 2.6], [11.18, 9.91, 9.76], [9.98, 4.31, 10.12], [11.85, 3.37, 6.08], [7.22, 0.97, 6.67], [12.31, 7.09, 11.78], [1.08, 7.61, 4.1], [13.47, 8.67, 0.53], [7.04, 10.19, 3.35], [1.54, 2.68, 7.41], [13.96, 5.79, 8.5], [1.42, 5.98, 0.56], [0.09, 13.97, 4.89], [10.57, 12.45, 4.25], [5.15, 8.48, 5.98]]}}, "density": {"method": "The volume that VASP's r²SCAN+rVV10 gave after the learned potential's quench.", "known_error": "It was about 4% under the measured density in 32 chalcogenide glasses and films.", "g_per_cm3": 4.66}, "thermal_conductivity": {"method": "Calculated by the harmonic theory of Allen and Feldman, in r²SCAN+rVV10 without spin, by our plane-wave PAW DFT code. That relaxed the cell's atoms again at its volume, to 0.003 eV/Å, and found its force constants by perturbation theory, at 420 eV and Γ. They were interpolated to 4×4×4 wavevectors. The long-ranged forces of the Born charges are left out in this cell, where the filled and empty levels at that k-point, which may be a defect's, lie within 0.5 eV, and the levels there are smeared by 0.05 eV. A mode's diffusivity sums its couplings to the others by the heat flux, and we gave that sum's delta function a Gaussian's standard deviation of 0.41 meV, which is four spacings of the lower half of the modes. The modes have Bose–Einstein statistics, and the structure is frozen at every temperature. Anharmonicity, the long free paths of sound waves, any electrons' heat and a film's interfaces are left out.", "known_error": "It usually reads low, and it failed its check on changes. For about 35 chalcogenide glasses and films at room temperature, it gave a median of about 0.75 of the measured value, and 0.6 to 1.15 for eight in ten. Most bulk selenides read about 0.7, as did Ge₂Sb₂Te₅, the best-measured film, while one laboratory's films and two Te-rich glasses mostly read high. It followed the changes among bulk Ge–Ga–Se glasses, but among like tellurides it did worse than assuming none. Other temperatures are unchecked, and many such glasses soften or crystallise below 600 K.", "at_300_k_w_per_m_k": 0.181, "along_x_y_and_z_at_300_k_w_per_m_k": [0.166, 0.191, 0.184], "by_temperature_w_per_m_k": {"100 K": 0.16, "150 K": 0.171, "200 K": 0.177, "250 K": 0.179, "300 K": 0.181, "400 K": 0.182, "500 K": 0.183, "600 K": 0.183}, "notes_on_the_results": {"cautions": ["It had an imaginary mode of 7.8 cm⁻¹ at Γ, and was pushed along that and relaxed again."]}}, "run_times": ["r²SCAN+rVV10 relaxation, perturbation theory and Allen–Feldman sums in our DFT code (103 atoms): 8,985 s on 16 vCPUs (AMD EPYC)."]}